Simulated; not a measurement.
{"formula": "Na3LiCr2S6", "space_group": "C2/m", "property": "band gap", "method": {"name": "HSE06, without phonons or spin–orbit coupling", "program": "dft", "known_error": "In our tests HSE06 left no gap in two magnets that are measured to have one of about 1 eV or more."}, "notes": ["The calculation keeps the crystal's symmetry, so it could miss a gap that needs orbitals or charges to order, or atoms to pair.", "The remaining notes are on the crystal's structure and ground state.", "Without a U, r²SCAN can turn an insulating sulfide or selenide with moments into a metal, as r²SCAN did GaV₄S₈ in our tests, though most such metals had no gap in HSE06 either.", "r²SCAN can give a metal moments that are too large, or that the real one lacks, and can choose the wrong order."], "values": {"band_gap_eV": 0.0}, "structure": {"cell": {"a": 6.203, "b": 10.771, "c": 6.812, "beta": 107.85}, "sites": [["Na", "2a", 0, 0, 0], ["Na", "4g", 0, 0.343, 0], ["Li", "2d", 0, 0.5, 0.5], ["Cr", "4h", 0, 0.1677, 0.5], ["S", "4i", 0.2082, 0, 0.7034], ["S", "8j", 0.2503, 0.1809, 0.2945]], "relaxed_in": "r²SCAN", "starting_structure": "a calculated one from the Alexandria database"}, "ground_state": {"method": "r²SCAN", "program": "dft", "energy_above_hull_meV_per_atom": 118, "band_gap_eV": 0.0, "magnetic_order": "ferromagnetic"}, "notes_on_the_results": {"notes": ["It isn't counted as a half-metal in HSE06: the minority spin has a gap of 3.56 eV, but the Fermi level lies at or beyond its lower edge."]}, "run_times": {"this_property": ["HSE06 single point with band energies, 2 runs (12 atoms, 80 k-points, bands at 11 k-points, spin-polarised): 38 s to 2.7 min each on 16 vCPUs.", "PBEsol+U single point, 6 runs (12 atoms, 18 k-points, spin-polarised): 8 to 24 s each on 4 vCPUs (Intel Xeon), summing to 72 s.", "PBEsol+U search for the lowest filling of the orbitals (12 atoms, 18 k-points, spin-polarised, light settings): 8 s on 4 vCPUs (Intel Xeon).", "Together these used 58 vCPU-minutes."]}}